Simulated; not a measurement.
{"material": "amorphous SiO₂/largely crystalline HfO₂ with an oxide layer of 75% Yb and 25% Be", "family": "dipole layers between amorphous silica and largely crystalline hafnia", "design": {"dopant": "Be", "codopant": "Yb", "share": 75}, "added_cations_1e14_per_cm2": {"Be": 1.81, "Yb": 5.44}, "method": "Learned potentials made this structure. NEP89 quenched the two films, and PET-MAD relaxed them, and then, with every mass set to 25 u, melted the middle of the stack at 5000 K, held it at 3200 K for 4.5 ps, cooled it to 1400 K in 9 ps and then to 100 K, and relaxed it. r²SCAN in VASP at 420 eV (PAW, Γ point, dipole correction) then relaxed it for up to 12 steps, towards 0.12 eV/Å. Atoms tagged 0 stayed where the potentials put them, and those tagged 2 moved as one body. A threshold shift is the vacuum step of a blank, which is the same stack with a layer of HfO₂, less this stack's. The learned potential is poor for open 4f shells, so it melted Lu in place of Yb, and only the DFT relaxation tells the two apart. There Yb is trivalent, with its 4f electrons held in the core, so their levels are left out of the gap. Our DFT code has no PAW file of Eu, Gd or Yb with 4f in the core, so VASP calculated these cells. The undoped ones are our DFT code's.", "check_against_measurements": {"summary": "This method missed its check against measured shifts twice. At first, against the stack with no layer, only three of La, Al, Y, Mg and Sc had the right sign, where four were asked. The blank was brought in after that, and Ti, Ta, Sr and three lanthanides were tried, the last with Y standing in for them in the melt. Differences between layers were then 0.32 V off (root mean square), where 0.25 was allowed and predicting no change gives 0.44. Against the blank, ten of the 11 shifts were too negative, and two of the three measured as positive weren't reproduced. The most negative shift was about twice the largest reported for it, and for the four new elements with negative measured shifts, differences were no better than predicting none. So the check supports a large change's direction, and not its size. Most measured doses are unknown, and two values are inferred from abstracts. The other elements, and the gap, thickness and energy, are unchecked.", "properties": {"threshold shift": {"bar": "missed, with differences between layers 0.32 V off, where 0.25 was allowed and predicting no change gives 0.44, and two of three measured positive shifts not reproduced", "least_change_taken_as_resolved": "0.75 V"}}}, "limits": "There is no silicon channel, gate metal or fixed charge, and the layer was put at the interface by hand. The potentials have no explicit long-range electrostatics. PET-MAD's energies favour large dipoles more than r²SCAN's do, so it probably exaggerates differences between layers. The slab's free faces can set its gap. The melt's height is fixed by an assumed volume for each oxide, which the added thickness mostly repeats.", "zero_of_the_shifts": "The blank only adds HfO₂ to HfO₂, which should shift nothing, yet its vacuum step lies 0.26 ± 0.05 V from that of the stack with no layer, for an unknown cause. So the zero of these shifts is unsure by about that much, and those from the blank were mostly more negative than the measured ones.", "cells": 125, "threshold_shift_V": {"mean": -0.31, "standard_error": 0.082}, "added_thickness_angstrom": {"mean": 2.126, "standard_error": 0.023}, "slab_gap_r2SCAN_plus_HSE06_opening_eV": {"mean": 4.902, "standard_error": 0.053}, "energy_per_cation_from_crystalline_oxide_eV": {"mean": 0.212, "standard_error": 0.031}, "single_cells_shifts_V": [-0.52, -0.68, -0.82, -0.55, 0.23, 1.25, -1.12, 0.11, 0.19, 1.22, 0.1, -0.96, -0.42, 0.03, -0.07, -0.43, -1.28, -0.59, 0.84, 0.06, -1.01, -0.38, 0.55, -0.1, 0.67, 0.75, -0.21, 1.38, 0.16, 0.73, -0.49, -0.87, -0.11, -0.23, -1.8, 0.37, -0.06, 0.46, 0.03, 0.76, 0.61, -0.14, -1.88, -3.3, 0.79, 0.35, 0.27, 1.1, -0.55, -0.93, -0.47, -1.23, -0.38, -0.92, 0.0, 1.0, 1.21, -0.36, -1.25, -0.05, 0.52, 0.28, -1.45, 0.43, -0.54, 0.53, -2.15, -2.06, -1.14, 0.81, 0.16, 0.81, 0.38, 0.17, -2.45, -0.79, -1.31, 0.44, -0.47, -1.99, 0.05, -1.25, -0.93, -0.39, 0.75, 0.44, -0.45, -0.5, 0.99, -2.7, 1.21, -1.2, -0.91, 0.17, -1.28, -1.55, -1.97, -0.83, -2.49, 0.16, 0.5, 0.3, -0.16, 0.18, -0.13, -0.35, -0.78, -0.42, -1.12, -0.7, -0.56, -0.82, -0.27, -0.16, -0.1, -1.47, 0.03, -0.44, 0.5, 0.35, -0.49, 0.9, -1.52, -1.07, 0.43], "report": "Means over 125 cells, each ± its standard error. Learned potentials melted, quenched and relaxed them, and r²SCAN relaxed their middles further.\nLeft out: 3 because the gap was under 0.2 eV.\nThreshold shift from the blank: −0.31 ± 0.08 V. Single cells scatter by 0.91 V, with quartiles of −0.87, −0.21 and +0.35 V.\nThat is a dipole of −0.11 ± 0.03 D for each added cation, counted positive where the hafnia's side is positive.\nFrom the stack with no layer, the shift would be −0.05 ± 0.09 V. The check against measurements didn't settle which zero is better.\nFormal ionic charges on the same atoms, with no electronic screening, would give −0.26 ± 0.31 V from the blank.\nNo measured shift was compared for Be.\nNo measured shift was compared for Yb.\nBe: effective coordination number 3.1, with Be–O bonds of 1.57 Å. Of its oxygens, 49% also bind Si and 49% Hf. Its depths have a standard deviation of 2.3 Å.\nYb: effective coordination number 5.1, with Yb–O bonds of 2.19 Å. Of its oxygens, 49% also bind Si and 58% Hf. Its depths have a standard deviation of 1.9 Å.\nAgainst the stack with no layer, Si–O–Si bridges change by −3.3 ± 0.2 a cell, and oxygens on just one Si by +6.6 ± 0.4. Against the blank, whose HfO₂ itself opens about two bridges, they change by −1.3 ± 0.2 and +2.5 ± 0.4.\nThickness added to the stack with no layer: +2.13 ± 0.02 Å. The melt was held 2.19 Å taller, by an assumed 30.2 Å³ for each added cation with its oxygen, so this thickness mostly repeats an input.\nGap of the whole slab: 4.90 ± 0.05 eV, against 5.09 in the blank. It is r²SCAN's mean of 3.85 eV, plus the 1.05 eV that HSE06 adds in 4 of the cells.\nIn r²SCAN the highest filled state lies 92% on O, with 25% in the two unmelted outer layers. In r²SCAN the lowest empty state lies 67% on Hf, 21% on O, 6% on Yb, with 65% in the two unmelted outer layers. A state's shares are of its weight inside VASP's PAW spheres, and another division would give other shares.\nEnergy to take in a cation from BeO (space group 186, relaxed in r²SCAN in VASP) and Yb₂O₃ (space group 206, relaxed in r²SCAN in VASP): +0.21 ± 0.03 eV. It includes what the fast quench leaves in the glass.\nThe learned potential is poor for open 4f shells, so it melted Lu in place of Yb, and only the DFT relaxation tells the two apart. The undoped ones are our DFT code's.\nr²SCAN's root mean square force on the melted atoms was 0.22 eV/Å before it relaxed them. The largest force left in a cell has a median of 0.17 eV/Å, and is at most 1.62.", "run_times": ["melt and quench of 2 cells with the learned potential PET-MAD, 64 runs (163 atoms): 3,358 to 9,322 s each on 4 vCPUs (AMD EPYC).", "r²SCAN relaxation in VASP, 128 runs (163 atoms): 1,114 to 22,033 s each on 16 vCPUs (AMD EPYC, Intel Xeon).", "HSE06 single point in VASP, 4 runs (163 atoms): 1,211 to 2,397 s each on 16 vCPUs (AMD EPYC, Intel Xeon)."]}